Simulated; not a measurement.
{"compound": "Nb(C9H20N3)(NMe2)4", "formula": "C17H44N7Nb", "g_per_mol": 439.5, "ligands_with_charges_guessed_from_their_bond_lengths": {"C9H20N3": "CCN=C([N-]C(C)(C)C)N(C)C, bound by 2 N in the start", "NMe2": "C[N-]C, bound by 1 N in the start"}, "crystal": "This packing is hypothetical. The start is the measured structure of Ta(C9H20N3)(NMe2)4 (at 100 K, Chen et al., 2010, doi:10.1021/cm9009767; COD 4000926), with its Ta replaced by Nb. A real crystal of the compound, if there is one, may pack or join in another way, which would probably make it less volatile. As it's used here, it's in P2_1/c and is made of molecules, with 4 C17H44N7Nb in a primitive cell.", "method": "Plane-wave PAW DFT in VASP 6.6.1, at 520 eV, without spin–orbit coupling. rev-vdW-DF2 relaxed the crystal, with its cell and in its starting symmetry unless a mode at Γ proved clearly unstable, and the free molecule. r²SCAN-D4, r²SCAN+rVV10 and, in all but the dearest crystals, PBE0-D4 are single points on those structures. The compound is taken to stay this crystal and to evaporate whole: melting, other crystal forms, the loss of a ligand and decomposition weren't calculated, so a value doesn't show that it can be sublimed. Each molecule is in a cube that keeps it over 9 Å from its images, with a dipole correction. The crystal's k-mesh is 2×1×1 for its energies, in a primitive cell of 11.2×14.4×14.5 Å, and repeats over at least 10.5 Å for its relaxation. PBE0's exact exchange is cut off at 7 Å in both phases. No larger or smaller molecule was tried in the vapour. Every method shares rev-vdW-DF2's harmonic vibrations. The crystal has no thermal expansion or disorder, which overstates the entropy of sublimation and the pressure. The gas is ideal, with one conformer and any mirror image. Above its melting point the real pressure is the liquid's, which is lower. The vibrations come from finite differences, of 0.015 Å in the gas and 0.015 Å in the crystal, in a cell of 276 atoms at one k-point, with Phonopy and no dipole–dipole correction. Imaginary modes count as real, and none as under 8 cm⁻¹. By our own approximation, each group that can turn has a weak further spring, so that its entropy tends to a free rotor's and doesn't grow without limit.", "known_errors": ["In a check against measurements, rev-vdW-DF2 met our marks for enthalpies and temperatures, but missed our mark for changes between like compounds. They're mostly halides, carbonyls, cyclopentadienyls and β-diketonates, with no amide or alkoxide. Some vibrations, single points and gases' shapes were redone after its first scores.", "On 69 measured crystals the enthalpy's mean error was 13% in rev-vdW-DF2, 13% in r²SCAN-D4, 19% in r²SCAN+rVV10 and 11% in PBE0-D4, with biases of +8%, +3%, +17% and +3%. Part of that is the measurements', as two of one compound differ by 13% on average, in the 39 that have several. In rev-vdW-DF2 the change between 92 like pairs was off by 14 kJ/mol (81% of its mean size), with the right sign in 40 of the 53 changes of 10 kJ/mol or more.", "On 29, the kelvins at which a measured pressure is reached were off by 8%, 12%, 8% and 12%, in that order of methods, and the pressures by a mean 1.0, 1.6, 1.0 and 1.7 powers of ten. For the 16 metal-organics, hypothetical packings included, log10 of the calculated pressure over the measured one averaged +1.2, +1.9, +0.1 and +2.4, and 9 M(acac)3's entropies of sublimation were 12 to 20% too high, which r²SCAN+rVV10's high enthalpies offset.", "Hypothetical packings were off by 24% in 25 enthalpies and 15% in 6 temperatures, in rev-vdW-DF2. The worst temperature, ZrBr4's, was off by -44%.", "A second DFT program, our DFT code, repeated 44 early crystals' static energies on the same structures. It differed by a mean 1.5% in r²SCAN+rVV10, but was always lower in rev-vdW-DF2: by 4 to 7% for compounds with carbon, and by up to 18% for halides.", "In small crystals, 680 eV (six tested) or finer grids (five) moved the static energies by 0.6% at most. Another 3 Å on the least vacuum and the mesh's least repeat (eleven) moved them by up to 0.3%, or 2% in SbI3. A larger cell for the vibrations moved six crystals' entropies by up to 1.6%, and their lowest optical modes by up to 7%, but in 39 whose first cell had forces of over 0.04 eV/Å it moved the entropy by up to 6%, and in 17 of those a low mode by 10 to 58%. ", "For a random 30 early molecules of over 35 atoms, a longer search of the gas's shapes, from another seed, gained at most 0.6 kJ/mol (0.3% of the static energy). "], "spin": {"net_unpaired_electrons": "0", "about": "The lowest that was found in r²SCAN, for the molecule in its starting shape. It's held in both phases, with the crystal's molecules parallel.", "others_in_kJ_per_mol_above_it": {"2": 216}}, "sublimation": [{"change": "Nb(C9H20N3)(NMe2)4, crystal → Nb(C9H20N3)(NMe2)4, gas", "static_energy_kJ_per_mol": {"rev-vdW-DF2": 125.1, "r²SCAN-D4": 109.3, "r²SCAN+rVV10": 131.4, "PBE0-D4": 98.6, "range": "32.8 kJ/mol, 28% of their mean size"}, "enthalpy_at_298_K_kJ_per_mol": {"rev-vdW-DF2": 122.5, "r²SCAN-D4": 106.6, "r²SCAN+rVV10": 128.8, "PBE0-D4": 96.0, "range": "32.8 kJ/mol, 29% of their mean size"}, "entropy_at_298_K_and_1_bar_J_per_mol_K": 224, "zero_point_change_kJ_per_mol": -1.0}], "vapour_pressure_over_the_crystal": {"°C": [25, 125, 175, 225], "log10_Pa": {"r²SCAN-D4": [-2.0, 2.7, 4.2, 5.4], "r²SCAN+rVV10": [-5.9, -0.2, 1.6, 3.1], "PBE0-D4": [-0.1, 4.1, 5.5, 6.5]}, "K_at_which_it_is_133_Pa_(1_Torr)": {"rev-vdW-DF2": 440, "r²SCAN-D4": 383, "r²SCAN+rVV10": 463, "PBE0-D4": 344, "range": "119 K, 29% of their mean size"}}, "parts_of_the_first_static_energy_kJ_per_mol": {"parting_the_rigid_molecules_in_rev-vdW-DF2": 129.2, "their_relaxing_in_the_gas_in_rev-vdW-DF2": -4.1, "the_D4_term_of_r²SCAN-D4": 77.7, "the_D4_term_of_PBE0-D4": 116.7}, "in_rev-vdW-DF2": {"mean_bonds_Å": {"relaxed_crystal": {"Nb–N": 2.128}, "gas": {"Nb–N": 2.13}}, "crystal": {"density_g_per_cm3": 1.269, "short_contacts_between_molecules_Å": {"H···H": 2.17, "C···H": 2.84, "C···C": 3.52}, "lowest_optical_modes_at_Γ_cm-1": "19 19 19 26 28 30 31 32 33 36 38 38", "space_group": "P2_1/c", "hall_symbol": "-P 2ybc", "cell_Å_and_degrees": [11.178, 14.419, 16.81, 90.0, 121.853, 90.0], "fractional_sites": "Nb 0.6821 0.7757 0.9728; N 0.0824 0.6829 0.1693; N 0.6394 0.6662 0.8831; N 0.5146 0.7485 0.9861; N 0.6091 0.8734 0.8693; N 0.7519 0.8740 0.0772; N 0.8251 0.6762 0.0891; N 0.9172 0.7612 0.0247; C 0.1194 0.5855 0.1904; C 0.1391 0.7420 0.2520; C 0.7231 0.5858 0.8923; C 0.5003 0.6593 0.7984; C 0.4587 0.6567 0.9829; C 0.4391 0.8174 0.0061; C 0.5942 0.8649 0.7782; C 0.5587 0.9645 0.8760; C 0.8376 0.9528 0.0839; C 0.7589 0.8617 0.1652; C 0.7844 0.5233 0.1382; C 0.0836 0.6972 0.9825; C 0.9445 0.8404 0.9085; C 0.1439 0.8455 0.0743; C 0.8213 0.6258 0.1623; C 0.0222 0.7852 0.0000; C 0.9430 0.7049 0.0952; H 0.0690 0.5450 0.1250; H 0.0900 0.5541 0.2380; H 0.2347 0.5786 0.2242; H 0.1145 0.8151 0.2307; H 0.2547 0.7342 0.2947; H 0.0969 0.7250 0.2972; H 0.7402 0.5811 0.8331; H 0.6693 0.5204 0.8915; H 0.8260 0.5881 0.9581; H 0.5068 0.6531 0.7349; H 0.4362 0.7206 0.7900; H 0.4431 0.5968 0.7998; H 0.3435 0.6542 0.9318; H 0.5094 0.6045 0.9627; H 0.4749 0.6363 0.0519; H 0.4412 0.8012 0.0716; H 0.4844 0.8868 0.0134; H 0.3264 0.8201 0.9491; H 0.6556 0.9192 0.7682; H 0.4824 0.8738 0.7207; H 0.6307 0.7968 0.7703; H 0.6205 0.0210 0.8695; H 0.5643 0.9727 0.9428; H 0.4476 0.9747 0.8182; H 0.7975 0.0180 0.0971; H 0.8383 0.9615 0.0192; H 0.9486 0.9447 0.1429; H 0.7243 0.9254 0.1847; H 0.8685 0.8471 0.2236; H 0.6918 0.8039 0.1611; H 0.6838 0.5162 0.0711; H 0.7740 0.4884 0.1928; H 0.8655 0.4866 0.1319; H 0.9984 0.6538 0.9281; H 0.1548 0.7163 0.9584; H 0.1445 0.6561 0.0470; H 0.8623 0.7976 0.8517; H 0.0192 0.8626 0.8883; H 0.8941 0.9027 0.9160; H 0.1034 0.9078 0.0905; H 0.2098 0.8685 0.0471; H 0.2111 0.8064 0.1390; H 0.7397 0.6577 0.1718; H 0.9212 0.6323 0.2303"}, "gas": {"Nb(C9H20N3)(NMe2)4": {"search": "The learned potential OrbMol-v2 relaxed 40 shaken starts, with any groups turned, and no other isomer tried. DFT relaxed the shape that it has in the crystal's start, and the potential's lowest. They ended within 0.3 kJ/mol.", "ligand_atoms_at_bonding_distance": "Nb has 6 N", "dipole_D": 1.42, "symmetry_within_0.3_Å": {"symmetry_number": 1, "is_chiral": true}, "lowest_modes_cm-1": "34 42 58 61 72 86 91 100 102 112 117 122", "structure_Å": "Nb 0.279 0.648 -0.572; N -1.462 -2.071 2.024; N 1.054 -0.805 -1.818; N -0.756 1.463 -2.116; N 1.978 1.771 -0.486; N -0.693 1.893 0.757; N -1.431 -0.849 -0.098; N 0.419 -0.831 1.131; C -2.109 -3.313 1.635; C -2.145 -1.352 3.089; C 0.981 -2.247 -1.726; C 1.596 -0.415 -3.113; C -1.495 0.730 -3.124; C -0.850 2.896 -2.337; C 3.305 1.329 -0.901; C 2.071 3.156 -0.040; C -0.165 2.174 2.081; C -2.083 2.300 0.689; C -3.233 -2.007 -1.366; C 1.558 -2.930 1.891; C 2.780 -0.776 1.655; C 1.162 -1.071 3.525; C -2.861 -0.943 -0.327; C 1.436 -1.401 2.045; C -0.844 -1.275 1.015; H -1.569 -3.764 0.791; H -3.175 -3.198 1.349; H -2.067 -4.018 2.484; H -1.617 -0.415 3.305; H -2.159 -1.963 4.009; H -3.198 -1.104 2.831; H 1.990 -2.712 -1.766; H 0.403 -2.672 -2.575; H 0.492 -2.553 -0.795; H 2.631 -0.793 -3.247; H 1.615 0.680 -3.219; H 0.992 -0.835 -3.944; H -1.191 1.042 -4.145; H -1.313 -0.347 -3.021; H -2.590 0.909 -3.049; H -1.905 3.238 -2.390; H -0.352 3.454 -1.533; H -0.372 3.176 -3.300; H 4.033 1.414 -0.068; H 3.687 1.961 -1.729; H 3.286 0.285 -1.234; H 2.742 3.256 0.838; H 1.084 3.551 0.227; H 2.499 3.792 -0.842; H -0.263 3.251 2.331; H 0.895 1.893 2.151; H -0.718 1.614 2.865; H -2.201 3.370 0.959; H -2.711 1.721 1.402; H -2.484 2.144 -0.320; H -2.728 -1.809 -2.322; H -4.320 -2.007 -1.545; H -2.938 -3.013 -1.035; H 1.824 -3.199 0.858; H 2.353 -3.307 2.555; H 0.619 -3.431 2.164; H 3.026 -1.016 0.609; H 3.582 -1.167 2.301; H 2.749 0.319 1.756; H 0.999 0.008 3.663; H 2.030 -1.366 4.137; H 0.286 -1.615 3.900; H -3.212 0.038 -0.695; H -3.413 -1.132 0.612"}}}, "run_times": ["r²SCAN single point on a molecule, to choose its spin, in VASP, 2 runs (69 atoms): 66 to 341 s each on 32 vCPUs (AMD EPYC).", "rev-vdW-DF2 relaxation of a crystal and its cell in VASP (276 atoms): 2,792 s on 32 vCPUs (Intel Xeon).", "rev-vdW-DF2 force constants of a crystal by finite differences in VASP, 15 runs (276 atoms): 2,024 to 3,956 s each on 32 vCPUs (AMD EPYC, Intel Xeon).", "phonons and free energies from the force constants, in Phonopy (276 atoms): 23 s on 4 vCPUs (AMD EPYC).", "single points on a crystal, up to r²SCAN+rVV10, in VASP (276 atoms): 704 s on 32 vCPUs (AMD EPYC).", "single points on a crystal, up to PBE0, in VASP (276 atoms): 3,082 s on 32 vCPUs (AMD EPYC).", "rev-vdW-DF2 single point on a molecule in its crystal's shape, in VASP (69 atoms): 128 s on 32 vCPUs (Intel Xeon).", "a search of a molecule's shapes, with the learned potential OrbMol-v2 (69 atoms): 203 s on 8 vCPUs (Intel Xeon).", "rev-vdW-DF2 relaxation of a molecule in VASP, 2 runs (69 atoms): 638 to 1,111 s each on 32 vCPUs (AMD EPYC).", "rev-vdW-DF2 force constants of a molecule by finite differences in VASP, 15 runs (69 atoms): 961 to 3,725 s each on 32 vCPUs (AMD EPYC, Intel Xeon).", "single points on a molecule, up to r²SCAN+rVV10, in VASP (69 atoms): 337 s on 32 vCPUs (AMD EPYC).", "single points on a molecule, up to PBE0, in VASP (69 atoms): 222 s on 32 vCPUs (AMD EPYC)."]}